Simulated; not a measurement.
{"formula": "Ag2CuPSe4", "space_group": "I-4", "property": "surface energy and band edges", "of": {"face": "(1 1 0)", "termination": "half a plane of AgCu, with Se at 0.26 Å beneath it as cut"}, "method": {"name": "r²SCAN on a slab", "program": "dft"}, "notes": ["The cut leaves half of one plane on each side, and a face that ends in a whole plane can have very different values.", "The cut breaks 9.0 Ag–Se (2.63 to 2.70 Å) and 4.5 Cu–Se (2.39 Å) bonds per nm², for the two new faces together.", "The slab is bare and stoichiometric. A learned potential (PET-OMat) chose its cut and starting positions, from which r²SCAN relaxed it.", "The remaining notes are on the crystal's structure and ground state.", "r²SCAN puts Cu's and Ag's filled d levels too high, so such a compound's gap is typically 0.6 to 1.1 eV too narrow, and can close."], "caution": "Some of these results are doubtful; see the notes after them.", "values": {"surface_energy_J_per_m2": null, "ionisation_energy_eV": null, "electron_affinity_eV": null}, "structure": {"cell": {"a": 5.94, "c": 10.575}, "sites": [["Ag", "2a", 0, 0, 0], ["Ag", "2c", 0, 0.5, 0.25], ["Cu", "2b", 0, 0, 0.5], ["P", "2d", 0, 0.5, 0.75], ["Se", "8g", 0.202, 0.2648, 0.6273]], "relaxed_in": "r²SCAN", "starting_structure": "a calculated one from the Alexandria database", "slab": {"atoms": 48, "thickness_A": 12.6, "surface_cell": {"a": 8.4, "b": 10.57, "gamma": 90.0}}}, "ground_state": {"method": "r²SCAN", "program": "dft", "energy_above_hull_meV_per_atom": 13, "magnetic_order": "none"}, "notes_on_the_results": {"notes": ["More than 3.5 Å below the face, neighbouring atoms move 0.5 Å against each other as the slab relaxes, so it may no longer be a piece of this crystal. So its figures are unreliable, and none is given as a value."], "on_the_method": {"known_error": "None applies, since it gives no value."}}, "run_times": {"this_property": ["The learned potential PET-OMat, first guess at the structure, which DFT may not use (8 atoms): 12 s on 4 vCPUs (AMD EPYC).", "The learned potential PET-OMat, screening and relaxations of candidate slabs, 3 runs (at most 128 atoms): from 69 s (1 face) to 5.9 min (14 faces) on 16 vCPUs, summing to 8.7 min.", "r²SCAN single point, 15 runs: from 23 s (24 atoms, 25 k-points, cell with vacuum) to 3.2 min (40 atoms, 64 k-points, cell with vacuum) on 16 vCPUs, summing to 23 min.", "r²SCAN single point, 6 runs: from 44 s (8 atoms, 175 k-points) to 77 s (24 atoms, 9 k-points, cell with vacuum) on 4 vCPUs (Intel Xeon), summing to 6.3 min.", "r²SCAN relaxation in a fixed cell, 7 runs (cell with vacuum): from 37 s (32 atoms, 16 k-points, 5 steps) to 3.7 min (40 atoms, 36 k-points, 6 steps) on 16 vCPUs, summing to 13 min.", "r²SCAN single point with band energies (32 atoms, 25 k-points, bands at 38 k-points, cell with vacuum): 85 s on 16 vCPUs (Intel Xeon).", "r²SCAN single point with band energies, 2 runs (8 atoms, bands at 1 k-point): 12 s (75 k-points) and 17 s (5×5×5 k-mesh) on 4 vCPUs (Intel Xeon).", "HSE06 single point with band energies (8 atoms, 75 k-points, bands at 2 k-points): 37 s on 16 vCPUs (Intel Xeon).", "HSE06 single point, 2 runs (24 atoms, 9 k-points, cell with vacuum): 1.9 to 2.2 min each on 16 vCPUs (Intel Xeon).", "Together these used 14 vCPU-hours.", "These runs were for 5 cuts of its faces together."]}}